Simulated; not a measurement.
{"formula": "BaMnSbF", "space_group": "P4/nmm", "property": "infrared spectrum", "method": {"name": "PBEsol+U (U = 3.9 eV on Mn), from the harmonic vibrations at Γ and the Born charges", "program": "dft", "known_error": "In our tests of r²SCAN on 200 measured infrared and Raman lines of 41 crystals, half of the frequencies were within 1.6% and nine in ten within 7%, soft ones worst, but no intensity was compared with a measurement; none of those tests was in PBEsol+U."}, "notes": ["By symmetry, the optical modes are 2A1g + 2B1g + 4Eg, seen in Raman spectra alone; and 3A2u + 3Eu, seen in infrared spectra alone.", "The lines are at their harmonic, transverse frequencies. Stability away from Γ wasn't calculated. Only some are described one by one, mostly the strongest. Intensities are areas, averaged over directions and for a mole of the formula as it's written. A relative one has the largest as 100. Brackets give the direction of the field that is absorbed. Only the main shares of the kinetic energy are given. A line with no motion named may still stretch bonds.", "The values leave out spin–orbit coupling.", "The remaining notes are on the crystal's structure and ground state.", "Without a U, the gap in r²SCAN+rVV10 of a compound with moments on an open d shell can be several times too narrow.", "With spin–orbit coupling a gap in r²SCAN+rVV10 is usually too narrow, so it needn't be nearer the real one than the gap without.", "r²SCAN+rVV10 can choose the wrong magnetic order, or give one to a crystal that really has none."], "caution": "Some of these results are doubtful; see the notes after them.", "structure": {"origin_choice": 2, "cell": {"a": 4.46, "c": 9.724}, "sites": [["Ba", "2c", 0.25, 0.25, 0.3535], ["Mn", "2a", 0.75, 0.25, 0], ["Sb", "2c", 0.25, 0.25, 0.8338], ["F", "2b", 0.75, 0.25, 0.5]], "relaxed_in": "r²SCAN+rVV10", "starting_structure": "a calculated one from the Materials Project"}, "values": {"infrared_active_lines": 6, "strongest_line_cm-1": 193, "its_intensity_km_per_mol": 336, "total_intensity_km_per_mol": 1064, "highest_polar_longitudinal_frequency_cm-1": 310, "lines": [{"frequency_cm-1": 66, "symmetry": "Eu (⊥ c)", "relative_intensity": 8, "raman_active": false, "kinetic_energy": "Ba 47%, Sb 28%, Mn 20%"}, {"frequency_cm-1": 69, "symmetry": "A2u (∥ c)", "relative_intensity": 14, "raman_active": false, "kinetic_energy": "Ba 53%, Sb 36%"}, {"frequency_cm-1": 166, "symmetry": "Eu (⊥ c)", "relative_intensity": 64, "raman_active": false, "kinetic_energy": "Mn 64%, Sb 36%", "motion": "stretches Mn–Sb"}, {"frequency_cm-1": 193, "symmetry": "Eu (⊥ c)", "relative_intensity": 100, "raman_active": false, "kinetic_energy": "F 89%", "motion": "stretches Ba–F"}, {"frequency_cm-1": 199, "symmetry": "A2u (∥ c)", "relative_intensity": 45, "raman_active": false, "kinetic_energy": "Mn 61%, F 21%, Sb 18%", "motion": "stretches Mn–Sb"}, {"frequency_cm-1": 241, "symmetry": "A2u (∥ c)", "relative_intensity": 85, "raman_active": false, "kinetic_energy": "F 72%", "motion": "stretches Ba–F"}], "all_absorbing_lines_cm-1": [66, 69, 166, 193, 199, 241], "their_relative_intensities": [8, 14, 64, 100, 45, 85]}, "ground_state": {"method": "r²SCAN+rVV10", "program": "dft", "energy_above_hull_meV_per_atom": 0, "magnetic_order": "antiferromagnetic"}, "notes_on_the_results": {"notes": ["Perturbation theory here doesn't take r²SCAN+rVV10 with spin, so the crystal was relaxed again in PBEsol+U, with a U of 3.9 eV on Mn. These results are for that crystal, and the structure that is given is the one from which it began. The new cell is 0.8% larger, and its gap on the k-mesh is 1.15 eV.", "The second strongest line, at 241 cm⁻¹, is 85% as strong as the strongest, so a small error could make them change places.", "The Born charges, as means over directions and each element's atoms, are 3.11 for Ba, 1.15 for Mn, −2.31 for Sb and −1.95 for F."]}, "run_times": {"this_property": ["PBEsol+U single point, 2 runs (8 atoms, spin-polarised): 18 s (75 k-points) and 22 s (196 k-points) on 4 vCPUs (AMD EPYC).", "PBEsol+U relaxation (8 atoms, 75 k-points, spin-polarised, 8 steps): 56 s on 4 vCPUs (AMD EPYC).", "PBEsol+U single point with band energies, 2 runs (8 atoms, 196 k-points, spin-polarised): 23 s (bands at 3 k-points) and 38 s (bands at 58 k-points) on 4 vCPUs (AMD EPYC).", "PBEsol+U DFPT Γ-point phonons, permittivity and Born charges with their ground state (8 atoms, 128 k-points, 128-point k-mesh for the field's response in a reduced basis, spin-polarised): 3.5 min on 16 vCPUs (AMD EPYC).", "Together these used 66 vCPU-minutes."]}}